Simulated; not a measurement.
{"formula": "BaMgTe2O7", "space_group": "Ama2", "property": "orbital make-up of the electronic states", "method": {"name": "r²SCAN, with Löwdin's projections of the states", "program": "our DFT code", "known_error": "In our tests on 61 crystals, our DFT code and VASP agreed within 0.05 eV on a centre and 1 point on a share nine times in ten, but another choice of orbitals often changes a share by 10 to 60% of itself, and typically moves a centre by 0.1 eV, or by 0.3 for an early metal's d and 0.7 for a metal's p."}, "notes": ["Our DFT code projects the states on free atoms' orbitals, made orthogonal by Löwdin's method, and our own script averages over energy, so counts and shares are approximate.", "A shell's centre is the mean energy of the middle 80% of its filled states, over all its element's atoms, and its marks are the means around their 10% and 90% points. Its count includes its share of the bonds, so a formally empty shell has one too.", "What a shell has below the lowest energy that is counted, as in the 2s bands of N, O and F, is left out, so its count can be short.", "Energies are from the valence-band top, and states are counted down to −12 eV, or −17 for Ba 5p and Te 5s. A shell may have gaps between its marks, so its centre is a mean and needn't be a level. Weight in a distant band can pull a mark far out, and the centre too.", "The shares of the highest filled and the lowest empty state are means over any states that are degenerate with them. Those within 0.3 eV can differ, since a flatter band nearby can outweigh that state.", "The rest of the states lies in shells that aren't named, such as most elements' outer s, or in no orbital, as between the atoms. Most metals' empty p shells aren't projected on, so their neighbours' counts and shares take in part of that weight.", "The empty d shell of Ba is projected on for the shares, and not for the counts.", "The d shell of Ba is wide enough to take in part of the neighbours' states, so its weight in the filled states can be too high.", "These states are calculated without spin–orbit coupling, which would split Ba 5p and Te 5p.", "The remaining notes are on the crystal's structure and ground state.", "The gap in r²SCAN is typically 20 to 30% too narrow, by our tests."], "structure": {"cell": {"a": 5.579, "b": 15.279, "c": 7.324}, "sites": [["Ba", "4b", 0.25, 0.2088, 0], ["Mg", "4b", 0.25, 0.1175, 0.4856], ["Te", "4b", 0.25, 0.4221, 0.7383], ["Te", "4b", 0.25, 0.4263, 0.2553], ["O", "4a", 0, 0, 0.125], ["O", "4b", 0.25, 0.364, 0.4975], ["O", "4b", 0.25, 0.4857, 0.9641], ["O", "8c", 0.0057, 0.1439, 0.6879], ["O", "8c", 0.0061, 0.3444, 0.8089]], "relaxed_in": "r²SCAN", "starting_structure": "a measured one from the Crystallography Open Database"}, "values": {"filled_shells": {"Ba 5p": {"electrons_per_atom": 5.9, "centre_eV": -10.23, "lower_mark_eV": -10.4, "upper_mark_eV": -9.2}, "Te 5s": {"electrons_per_atom": 1.0, "centre_eV": -8.8, "lower_mark_eV": -10.6, "upper_mark_eV": -2.0}, "Te 5p": {"electrons_per_atom": 1.6, "centre_eV": -4.73, "lower_mark_eV": -7.1, "upper_mark_eV": -1.9}, "O 2p": {"electrons_per_atom": 5.1, "centre_eV": -2.33, "lower_mark_eV": -5.9, "upper_mark_eV": -0.6}}, "shares_within_0.3_eV_of_the_valence_band_top_percent": {"O 2p": 97, "Ba 5d": 1, "Te 5p": 1, "the rest": 2}, "shares_within_0.3_eV_of_the_conduction_band_bottom_percent": {"O 2p": 45, "Te 5s": 27, "Te 5p": 12, "Ba 5d": 1, "the rest": 15}, "shares_of_the_highest_filled_state_percent": {"O 2p": 98, "the rest": 1}, "shares_of_the_lowest_empty_state_percent": {"O 2p": 45, "Te 5s": 25, "Te 5p": 13, "Ba 5d": 1, "the rest": 16}}, "ground_state": {"method": "r²SCAN", "program": "our DFT code", "energy_above_hull_meV_per_atom": 0, "magnetic_order": "none"}, "notes_on_the_results": {"notes": ["The highest energy at which Ba 5p holds most of the states is −9.85 eV, with no empty range between that and the next filled states."]}, "run_times": {"this_property": ["Our DFT code, r²SCAN single point with density of states, 2 runs (22 atoms, 80 k-points, 810-point k-mesh for the density of states): 61 to 63 s each on 16 vCPUs (AMD EPYC).", "Of these, the runs added for the analysis of the shells (methods run: r²SCAN) used 16 vCPU-minutes.", "Of these, the runs added for the analysis of the band edges (methods run: r²SCAN) used 17 vCPU-minutes.", "A calculation may also rest on runs that weren't added for it."]}}